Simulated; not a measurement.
{"formula": "FeSbF4", "space_group": "C2/m", "property": "electronic permittivity and Born charges", "method": {"name": "HSE06 perturbation theory, with the ions held, on the structure from r²SCAN+U (U = 2.5 eV on Fe), in its magnetic order", "program": "dft", "known_error": "In our tests of HSE06 on 15 magnetic insulators, beside four in which it gave no value or didn't finish, the electronic permittivity was typically 6% from the measured one, and no crystal's mean error was much over 10%, except in two compounds of Eu, whose values were 20 and 51% too high."}, "notes": ["The values leave out spin–orbit coupling.", "The remaining notes are on the crystal's structure and ground state.", "In our tests on five chlorides and bromides, the gap in r²SCAN with a U was up to 1.5 eV too narrow. We have tested no fluoride, whose gap may be several eV too narrow.", "r²SCAN+U can choose the wrong magnetic order, or give one to a crystal that really has none."], "caution": "Some of these results are doubtful; see the notes after them.", "values": {"electronic_permittivity": null, "refractive_index": null, "principal_refractive_indices": null, "birefringence": null, "reflectance_below_the_gap": null, "electronic_polarisability_Å3_per_formula_unit": null, "electronic_permittivity_tensor": null, "born_charges_e": null}, "structure": {"cell": {"a": 14.043, "b": 4.568, "c": 7.25, "beta": 118.93}, "sites": [["Fe", "4i", 0.1068, 0, 0.2314], ["Sb", "4i", 0.2135, 0, 0.84], ["F", "4i", 0.0529, 0, 0.8972], ["F", "4i", 0.1141, 0, 0.5207], ["F", "4i", 0.2573, 0, 0.3095], ["F", "4i", 0.353, 0, 0.8096]], "relaxed_in": "r²SCAN+U (U = 2.5 eV on Fe)", "starting_structure": "a calculated one from the Alexandria database"}, "ground_state": {"method": "r²SCAN+U", "program": "dft", "energy_above_hull_meV_per_atom": 281, "magnetic_order": "antiferromagnetic"}, "notes_on_the_results": {"notes": ["The numbers that follow are only as calculated, and are too unsure to count as results. The response to a field didn't converge with the k-points of our usual mesh, and a run on a finer one gave no result.", "Electronic permittivity ε∞, with the ions held: 387.85 along b, and from 3.08 to 3.42 in the plane of a and c, with a mean of 131.45. Well below the gap and above the vibrations, the mean gives a refractive index of 11.465, and the birefringence is 17.939.", "Born charges in e, as means over directions: Fe +2.89 (principal values +2.63, +2.90 and +3.15), Sb +3.32 (principal values +2.58, +3.55 and +3.82), F1 −1.19 (principal values −2.36, −1.02 and −0.19), F2 −1.97 (principal values −3.35, −1.99 and −0.57), F3 −1.82 (principal values −3.22, −1.52 and −0.72), F4 −1.24 (principal values −1.98, −1.30 and −0.43).", "Where the gap without exact exchange is narrow or closed, as it is here, HSE06's electronic permittivity can be far off.", "The structure's stability wasn't tested in HSE06. In PBEsol+U a vibration at Γ is imaginary, at 86i cm⁻¹.", "The remaining notes are on the crystal's structure and ground state.", "The crystal's relaxation moved far from the starting structure."]}, "run_times": {"this_property": ["HSE06 single point (12 atoms, 45 k-points, spin-polarised): 4.3 min on 16 vCPUs (Intel Xeon).", "HSE06 DFPT permittivity and Born charges with their ground state (12 atoms, 45 k-points, spin-polarised): 31 min on 32 vCPUs (Intel Xeon).", "PBEsol+U single point, 5 runs (12 atoms, spin-polarised): from 10 s (24 k-points, light settings) to 42 s (200 k-points) on 4 vCPUs (Intel Xeon), summing to 1.7 min.", "PBEsol+U single point (12 atoms, 480 k-points, spin-polarised): 47 s on 16 vCPUs (Intel Xeon).", "PBEsol+U search for the lowest filling of the orbitals, 2 runs (12 atoms, 16 k-points, spin-polarised, light settings): 11 to 31 s each on 4 vCPUs (Intel Xeon).", "PBEsol+U single point with band energies, 5 runs (12 atoms, 480 k-points, spin-polarised): from 32 s (bands at 47 k-points) to 1.7 min (bands at 336 k-points) on 16 vCPUs (Intel Xeon), summing to 4.2 min.", "HSE06 DFPT permittivity and Born charges with their ground state, unfinished (12 atoms, 240 k-points, spin-polarised): 10 h on 32 vCPUs (Intel Xeon).", "Together these used 339 vCPU-hours."]}}